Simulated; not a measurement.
{"material": "amorphous B₅₈Ge₁₈Si₁₈Zn₆ oxide", "nominal_atomic_percent": {"B": 21.89, "Ge": 6.79, "O": 62.26, "Si": 6.79, "Zn": 2.26}, "how_its_cells_were_made": "The learned potential PET-MAD-S 1.6 cooled 6 melts of about 100 atoms (starting temperature 2900 to 3400 K) at 81 to 93 K/ps, with its pressure corrected to DFT's, to 45% of their starting temperature, and then to 300 K in a few ps. VASP, in r²SCAN+rVV10 without spin, then relaxed each glass's atoms and volume at 0 K. Springs kept the hot anions from pairing. So fast a quench leaves more disorder than a real glass has, and the composition may really crystallise or unmix.", "cell": "Number 5 of 6. One cell's values scatter about the glass's.", "atoms_in_the_cell": {"B": 22, "Ge": 7, "O": 61, "Si": 6, "Zn": 2}, "structure": {"method": "A learned potential's quench, last relaxed in r²SCAN+rVV10 by our DFT code.", "cubic_cell_side_angstrom": 11.26, "positions_angstrom": {"B": [[2.3, 3.98, 4.46], [6.1, 6.37, 7.05], [2.99, 0.99, 0.85], [9.43, 9.11, 1.43], [2.81, 7.85, 4.82], [4.57, 10.96, 6.68], [2.17, 5.46, 2.7], [2.08, 7.9, 7.09], [10.18, 3.67, 0.61], [7.22, 6.16, 4.49], [6.53, 2.03, 9.19], [0.38, 11.06, 6.73], [0.42, 11.12, 9.11], [0.53, 7.45, 5.33], [5.68, 4.54, 5.39], [3.05, 2.05, 3.07], [2.45, 10.97, 7.86], [1.49, 8.34, 9.44], [11.22, 4.04, 2.7], [5.95, 8.81, 6.93], [10.39, 1.19, 5.38], [8.5, 3.05, 10.23]], "Ge": [[8.08, 7.74, 8.53], [10.3, 9.21, 10.22], [11.11, 3.91, 5.53], [7.85, 8.92, 3.64], [7.9, 0.38, 5.31], [5.04, 0.21, 10.55], [8.64, 5.72, 11.06]], "O": [[0.97, 4.89, 2.41], [7.92, 4.31, 10.22], [7.58, 6.27, 1.05], [9.25, 1.3, 4.65], [7.18, 7.35, 3.86], [5.38, 9.91, 6.36], [10.97, 11.2, 7.93], [6.22, 5.23, 4.33], [6.62, 1.11, 4.38], [10.54, 7.03, 4.98], [5.72, 3.04, 8.99], [3.81, 7.91, 3.9], [5.2, 6.88, 1.9], [10.29, 4.99, 6.62], [1.51, 7.64, 4.4], [1.72, 10.76, 6.71], [9.17, 7.46, 7.19], [3.79, 10.9, 7.81], [0.14, 8.3, 9.21], [2.41, 11.02, 0.74], [8.21, 5.82, 5.37], [3.58, 8.87, 1.45], [5.78, 7.55, 6.42], [5.59, 5.16, 6.62], [6.26, 11.19, 0.5], [11.01, 2.25, 6.01], [6.05, 0.67, 9.17], [10.37, 8.58, 0.6], [9.35, 8.74, 2.73], [2.37, 8.1, 8.41], [6.81, 8.99, 8.0], [8.82, 9.35, 9.25], [11.02, 10.83, 10.26], [4.5, 0.83, 5.93], [0.8, 7.62, 6.67], [10.95, 11.22, 5.58], [2.59, 6.51, 1.97], [7.88, 2.04, 9.57], [7.8, 0.69, 6.98], [2.95, 4.95, 3.72], [10.55, 4.01, 3.89], [1.94, 8.67, 10.68], [4.2, 9.97, 10.36], [6.89, 6.33, 8.17], [6.45, 8.51, 0.24], [1.55, 4.39, 5.53], [6.65, 9.7, 2.63], [3.08, 8.0, 6.16], [10.78, 3.18, 1.7], [5.21, 3.26, 5.27], [3.99, 1.42, 11.25], [5.54, 6.18, 10.59], [2.54, 1.83, 1.84], [4.29, 1.61, 3.41], [8.9, 6.96, 9.9], [8.06, 9.88, 5.07], [10.08, 5.05, 0.47], [1.8, 11.21, 9.06], [9.63, 2.8, 10.95], [8.54, 9.99, 0.84], [2.28, 2.69, 4.04]], "Si": [[3.01, 9.62, 0.16], [9.55, 6.35, 6.09], [3.8, 7.54, 2.32], [6.92, 9.84, 1.04], [5.18, 1.72, 4.76], [6.13, 6.93, 0.58]], "Zn": [[7.76, 10.79, 8.41], [6.02, 4.81, 9.44]]}}, "density": {"method": "The volume that VASP's r²SCAN+rVV10 gave after the learned potential's quench.", "known_error": "It was 4% from the measured density (root mean square) in 45 oxide glasses and dense films.", "caution": "Some of these results are doubtful; see the notes after them.", "g_per_cm3": 2.35, "notes_on_the_results": {"caution": ["In this cell, 9.3% of the volume lies over 2.2 Å from any atom, where another cell of this glass has 2%. Such holes can put the density, the conductivity and the dielectric constants far under a dense film's."]}}, "thermal_conductivity": {"method": "Calculated by the harmonic theory of Allen and Feldman, in r²SCAN+rVV10 without spin, by our plane-wave PAW DFT code. That relaxed the cell's atoms again at its volume, to 0.003 eV/Å, and found its force constants by perturbation theory, at 500 eV and Γ. They were interpolated to 4×4×4 wavevectors, with the long-ranged forces of the Born charges. A mode's diffusivity sums its couplings to the others by the heat flux, and we gave that sum's delta function a Gaussian's standard deviation of 1.8 meV, which is four spacings of the lower half of the modes. The modes have Bose–Einstein statistics, and the structure is frozen at every temperature. Anharmonicity, the long free paths of sound waves, any electrons' heat and a film's interfaces are left out.", "known_error": "It usually reads low, and it failed its check on films. For about 55 bulk oxide glasses at room temperature, it gave a median 0.8 of the measured value, and 0.65 to 1.1 for eight in ten. About a quarter of those were measured as diffusivities, which we multiplied by our own heat capacities. For 19 oxide and nitride films the median was 0.8 too, but that range was 0.5 to 1.6, and it predicted the changes between one laboratory's films no better than assuming none. In–Zn and In–Ga–Zn oxides read 0.45 to 0.75, and no oxide of Hf or Zr could be checked. Other temperatures are nearly unchecked, and the cold values can be much lower still, as Si₃N₄'s was at 100 K.", "at_300_k_w_per_m_k": 0.464, "along_x_y_and_z_at_300_k_w_per_m_k": [0.424, 0.516, 0.451], "by_temperature_w_per_m_k": {"100 K": 0.27, "150 K": 0.342, "200 K": 0.393, "250 K": 0.432, "300 K": 0.464, "400 K": 0.514, "500 K": 0.552, "600 K": 0.581}}, "dielectric_response": {"method": "Perturbation theory in r²SCAN+rVV10 by our DFT code, on a shifted 2×2×2 mesh, with the ions' part from the harmonic modes at Γ. One soft mode can dominate that part in a cell.", "known_error": "These weren't themselves checked against measurements. In 356 oxide cells both constants were a median 2% above those of a method in VASP, whose static constant erred by about 25% against measured oxides. That one was 1.6 to 1.8 times too high for five of nine films with much La or Zr, and only 0.4 to 0.6 of the four highest measured constants, those of Nb₂O₅, SrTa₂O₆, LaLuO₃ and a bismuth borate.", "electronic_dielectric_constant": 2.2, "static_dielectric_constant": 3.88, "mean_born_charges_e": {"B": 2.16, "Ge": 3.18, "O": -1.52, "Si": 3.2, "Zn": 2.01}}, "run_times": ["r²SCAN+rVV10 relaxation, perturbation theory with a field and Allen–Feldman sums in our DFT code (98 atoms): 415 s on 16 vCPUs (AMD EPYC)."]}